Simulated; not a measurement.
{"material": "amorphous Ta₀.₉Al₀.₁O₂.₄ on SiGe", "family": "amorphous insulators on silicon, germanium and other cubic channels", "design": {"channel": "SiGe", "host": "Ta", "guest": "Al", "share": 0.1, "nitrogen": 0}, "what": "one cell of amorphous Ta₀.₉Al₀.₁O₂.₄", "formula": "Al3Ta27O72", "method": "Quenched from the melt with the learned potential PET-MAD, which also gave the vibrations, and relaxed with its cell in r²SCAN (our DFT code). The gap with vibrations is from one snapshot, so its difference from the gap at rest is noisy. A gap is at Γ. It passes over one filled level for every 20 anions, and up to as many empty ones that are spread over fewer than ten atoms. The optical permittivity is from r²SCAN in VASP.", "check_against_measurements": {"summary": "This method failed its check, against internal photoemission from one group on 12 channels and photoemission from seven groups on silicon. Between channels, a change in the insulator's conduction edge over the channel's valence edge was 0.68 eV off (root mean square), where 0.5 was allowed and predicting no change gives 0.70. A change of insulator was 0.69 eV off for electrons, against 0.64, and 0.87 for holes, against 0.92. Without silica, both were about twice as far off as predicting no change. Against internal photoemission, the conduction edges of insulators other than silica lay 0.5 eV too low on silicon, on average, and 0.5 eV too high on germanium. Barriers for holes were 0.7 eV too high on average, and Al₂O₃'s and HfO₂'s on silicon 0.9 to 2.3 eV too high. Nine of the alloy channels weren't compared, SiGe among them. The channel's gap, which the barrier for electrons subtracts, is unchecked, as are the density, the permittivity and the bonds.", "properties": {}}, "caveats": ["By our own rule, a cell is partly crystallised if its cations' strongest Bragg peak is over half a perfect crystal's. Glassy ones have 0.15 to 0.4 of it, and some lie between.", "The hybrid's gaps of these glasses can miss those of real films by about 2 eV either way. Silica's is 9.9 eV against a measured 8.9 (Afanas'ev and Stesmans, 2000)."], "quench_ps": 13.8, "partly_crystallised": false, "density_g_cm3": 6.561, "optical_permittivity_zz": 3.594, "gap_ev": {"r2scan": 3.985, "hse06": 5.058, "dielectric_dependent_pbe0": 6.09, "dielectric_dependent_pbe0_with_vibrations": 6.039}, "cations": {"Al": {"anions_around": 4.0, "median_bond_angstrom": 1.761}, "Ta": {"anions_around": 5.444, "median_bond_angstrom": 1.931}}, "largest_force_left_ev_angstrom": 0.063, "structure_from_learned_potential": {"lattice_angstrom": [[11.613, 0.0, 0.0], [0.0, 11.613, 0.0], [0.0, 0.0, 11.613]], "sites_fractional": [["Al", 0.6033, 0.38, 0.8789], ["O", 0.5356, 0.3916, 0.0135], ["Ta", 0.0496, 0.9714, 0.7817], ["O", 0.3027, 0.5261, 0.0616], ["Ta", 0.3082, 0.6151, 0.2185], ["O", 0.9241, 0.5239, 0.4031], ["O", 0.2928, 0.6268, 0.3749], ["Ta", 0.2475, 0.6374, 0.5368], ["O", 0.1175, 0.829, 0.1569], ["O", 0.7939, 0.2321, 0.3341], ["O", 0.5884, 0.8025, 0.5276], ["Ta", 0.2764, 0.8087, 0.7979], ["O", 0.5474, 0.7924, 0.3031], ["O", 0.2278, 0.9483, 0.7016], ["O", 0.7092, 0.6355, 0.4017], ["Ta", 0.044, 0.7064, 0.0791], ["Ta", 0.4198, 0.8964, 0.2793], ["Ta", 0.2183, 0.2738, 0.2319], ["Al", 0.7708, 0.3135, 0.2095], ["Ta", 0.7427, 0.8814, 0.8112], ["O", 0.8651, 0.5066, 0.8589], ["O", 0.1188, 0.3967, 0.2681], ["O", 0.6455, 0.148, 0.5298], ["O", 0.3247, 0.7027, 0.911], ["O", 0.7439, 0.9203, 0.9703], ["O", 0.1503, 0.1222, 0.2343], ["O", 0.2277, 0.0626, 0.5044], ["O", 0.3752, 0.4983, 0.806], ["O", 0.2191, 0.6882, 0.6989], ["Ta", 0.9663, 0.7833, 0.5254], ["O", 0.7358, 0.3887, 0.4802], ["O", 0.3608, 0.7605, 0.1863], ["Ta", 0.784, 0.2235, 0.4936], ["Ta", 0.3507, 0.3383, 0.7728], ["O", 0.1994, 0.4844, 0.5323], ["O", 0.9514, 0.9843, 0.1766], ["O", 0.8989, 0.3935, 0.1921], ["Ta", 0.6, 0.1204, 0.1175], ["Ta", 0.1039, 0.9682, 0.253], ["O", 0.8493, 0.2689, 0.6427], ["Ta", 0.822, 0.9076, 0.1142], ["O", 0.0944, 0.0753, 0.9039], ["O", 0.7113, 0.946, 0.6543], ["Ta", 0.9919, 0.5009, 0.2577], ["O", 0.4775, 0.998, 0.1784], ["O", 0.1215, 0.8433, 0.8561], ["O", 0.5886, 0.9649, 0.8306], ["O", 0.6332, 0.7442, 0.7696], ["O", 0.4108, 0.6142, 0.5802], ["Ta", 0.7871, 0.5355, 0.5062], ["O", 0.3471, 0.3125, 0.1513], ["O", 0.2634, 0.9361, 0.2915], ["O", 0.0531, 0.9642, 0.4029], ["O", 0.7635, 0.7893, 0.2071], ["O", 0.686, 0.9531, 0.409], ["Ta", 0.2569, 0.5517, 0.9169], ["O", 0.0121, 0.9038, 0.6227], ["O", 0.2994, 0.1946, 0.8496], ["O", 0.1083, 0.6185, 0.955], ["Ta", 0.3258, 0.9548, 0.566], ["Ta", 0.8645, 0.3559, 0.7823], ["O", 0.722, 0.2236, 0.0963], ["O", 0.2882, 0.8138, 0.507], ["O", 0.6591, 0.5905, 0.6175], ["O", 0.8333, 0.4808, 0.6622], ["O", 0.9323, 0.6205, 0.1616], ["O", 0.2857, 0.2887, 0.3765], ["O", 0.656, 0.4112, 0.2255], ["Ta", 0.0603, 0.0999, 0.5251], ["O", 0.5305, 0.2215, 0.22], ["Ta", 0.4612, 0.0527, 0.8364], ["Al", 0.2205, 0.3362, 0.5044], ["O", 0.3597, 0.9451, 0.884], ["Ta", 0.509, 0.3833, 0.1689], ["O", 0.6398, 0.5216, 0.838], ["Ta", 0.7606, 0.6014, 0.7695], ["O", 0.8913, 0.9645, 0.8057], ["O", 0.0928, 0.6969, 0.4841], ["O", 0.505, 0.2971, 0.7925], ["Ta", 0.6999, 0.7921, 0.3572], ["O", 0.8658, 0.8152, 0.4071], ["O", 0.4163, 0.8133, 0.6989], ["Ta", 0.5326, 0.7055, 0.6384], ["O", 0.4386, 0.5161, 0.2342], ["O", 0.204, 0.3906, 0.8625], ["O", 0.7069, 0.0104, 0.1729], ["O", 0.7347, 0.3059, 0.8558], ["O", 0.8993, 0.1066, 0.4954], ["O", 0.9967, 0.29, 0.8511], ["O", 0.1399, 0.2648, 0.0625], ["Ta", 0.6036, 0.99, 0.5413], ["O", 0.4538, 0.9675, 0.4406], ["O", 0.5194, 0.1258, 0.9737], ["Ta", 0.1388, 0.2329, 0.9122], ["O", 0.4598, 0.037, 0.6549], ["O", 0.1377, 0.6044, 0.1986], ["O", 0.0662, 0.1104, 0.6844], ["O", 0.3082, 0.3061, 0.6253], ["O", 0.831, 0.7427, 0.8244], ["O", 0.9277, 0.8037, 0.0304], ["O", 0.0914, 0.2525, 0.4952], ["O", 0.8694, 0.6782, 0.5977]]}, "structure_after_r2scan": {"lattice_angstrom": [[11.51, -0.07, -0.059], [-0.07, 11.417, -0.593], [-0.059, -0.593, 11.816]], "sites_fractional": [["Al", 0.6043, 0.376, 0.8766], ["O", 0.5567, 0.3882, 0.0168], ["Ta", 0.0429, 0.979, 0.7745], ["O", 0.3154, 0.527, 0.0482], ["Ta", 0.3139, 0.6014, 0.2141], ["O", 0.922, 0.5163, 0.3979], ["O", 0.298, 0.5936, 0.3676], ["Ta", 0.2489, 0.6309, 0.5247], ["O", 0.1123, 0.8192, 0.1564], ["O", 0.8064, 0.23, 0.3379], ["O", 0.5632, 0.8132, 0.5431], ["Ta", 0.2629, 0.8153, 0.797], ["O", 0.5425, 0.7888, 0.3087], ["O", 0.2208, 0.9486, 0.7022], ["O", 0.7084, 0.6357, 0.4043], ["Ta", 0.0334, 0.6864, 0.0823], ["Ta", 0.4167, 0.8983, 0.2924], ["Ta", 0.2264, 0.271, 0.2282], ["Al", 0.7839, 0.2995, 0.2142], ["Ta", 0.7349, 0.8973, 0.8144], ["O", 0.8476, 0.5259, 0.8719], ["O", 0.1276, 0.3922, 0.2812], ["O", 0.6507, 0.1522, 0.5311], ["O", 0.311, 0.7094, 0.9027], ["O", 0.7472, 0.9337, 0.977], ["O", 0.151, 0.1171, 0.2107], ["O", 0.227, 0.0538, 0.5201], ["O", 0.3825, 0.4904, 0.8049], ["O", 0.2116, 0.6943, 0.6828], ["Ta", 0.9788, 0.7962, 0.4898], ["O", 0.7395, 0.3951, 0.4896], ["O", 0.348, 0.7543, 0.201], ["Ta", 0.7891, 0.2292, 0.494], ["Ta", 0.3513, 0.3283, 0.7661], ["O", 0.1982, 0.4772, 0.5298], ["O", 0.945, 0.978, 0.1805], ["O", 0.9146, 0.3705, 0.1834], ["Ta", 0.5957, 0.1075, 0.1326], ["Ta", 0.1027, 0.9677, 0.2494], ["O", 0.8637, 0.2894, 0.6387], ["Ta", 0.8131, 0.8988, 0.1163], ["O", 0.0866, 0.0825, 0.9074], ["O", 0.7069, 0.9555, 0.6644], ["Ta", 0.9973, 0.4916, 0.2578], ["O", 0.4725, 0.9908, 0.1905], ["O", 0.1048, 0.8488, 0.8437], ["O", 0.5871, 0.9852, 0.8408], ["O", 0.6174, 0.753, 0.7845], ["O", 0.4089, 0.6076, 0.5781], ["Ta", 0.7936, 0.5492, 0.5091], ["O", 0.3582, 0.3302, 0.1652], ["O", 0.2598, 0.9441, 0.2977], ["O", 0.0511, 0.9624, 0.3983], ["O", 0.7444, 0.7703, 0.1851], ["O", 0.6957, 0.9327, 0.4255], ["Ta", 0.2599, 0.5526, 0.9116], ["O", 0.0103, 0.922, 0.6073], ["O", 0.2948, 0.1916, 0.8435], ["O", 0.1045, 0.6027, 0.9531], ["Ta", 0.3292, 0.9511, 0.576], ["Ta", 0.8679, 0.3746, 0.7853], ["O", 0.7258, 0.1994, 0.1041], ["O", 0.3022, 0.8063, 0.4973], ["O", 0.6642, 0.6076, 0.6187], ["O", 0.8415, 0.5101, 0.6699], ["O", 0.9284, 0.6056, 0.1688], ["O", 0.2878, 0.2705, 0.373], ["O", 0.6768, 0.409, 0.2305], ["Ta", 0.0592, 0.0962, 0.5371], ["O", 0.5369, 0.2261, 0.2301], ["Ta", 0.4535, 0.0703, 0.8507], ["Al", 0.2253, 0.3263, 0.5012], ["O", 0.3506, 0.9574, 0.8853], ["Ta", 0.5286, 0.3876, 0.1688], ["O", 0.6213, 0.5161, 0.8286], ["Ta", 0.7428, 0.6088, 0.7778], ["O", 0.885, 0.9787, 0.8039], ["O", 0.1019, 0.6961, 0.4585], ["O", 0.5013, 0.2713, 0.8044], ["Ta", 0.7025, 0.7799, 0.3394], ["O", 0.8775, 0.801, 0.3679], ["O", 0.4044, 0.8198, 0.7035], ["Ta", 0.5238, 0.7129, 0.6439], ["O", 0.4673, 0.5351, 0.2195], ["O", 0.2036, 0.3882, 0.8449], ["O", 0.6997, 0.9975, 0.1943], ["O", 0.7383, 0.3093, 0.8421], ["O", 0.8976, 0.1049, 0.5007], ["O", 0.9909, 0.3103, 0.8649], ["O", 0.1548, 0.2812, 0.057], ["Ta", 0.6055, 0.9933, 0.5494], ["O", 0.4543, 0.9781, 0.4475], ["O", 0.5008, 0.128, 0.0002], ["Ta", 0.1338, 0.2403, 0.9084], ["O", 0.4631, 0.0376, 0.6642], ["O", 0.1396, 0.587, 0.1897], ["O", 0.0687, 0.1262, 0.6976], ["O", 0.3169, 0.2975, 0.6161], ["O", 0.8242, 0.7565, 0.8124], ["O", 0.9169, 0.7798, 0.0337], ["O", 0.0944, 0.2449, 0.5009], ["O", 0.8863, 0.6986, 0.5653]]}, "run_times": ["r²SCAN and HSE06 on the channel's crystal in our DFT code (8 atoms): 40 s on 16 vCPUs (AMD EPYC).", "melt, quench and vibrations of the glass with PET-MAD, 6 runs (102 atoms): 797 to 1,451 s each on 4 vCPUs (AMD EPYC, Intel Xeon).", "r²SCAN relaxation of the glass in our DFT code, 6 runs (102 atoms): 92 to 294 s each on 16 vCPUs (AMD EPYC).", "levels of the glass in our DFT code, once with HSE06 and twice with dielectric-dependent PBE0, 6 runs (102 atoms): 207 to 438 s each on 16 vCPUs (AMD EPYC, Intel Xeon).", "melt and quench of the insulator on the channel with PET-MAD, 10 runs (220 atoms): 564 to 1,310 s each on 16 vCPUs (AMD EPYC, Intel Xeon).", "r²SCAN relaxation of the stack in our DFT code, 10 runs (220 atoms): 150 to 591 s each on 16 vCPUs (AMD EPYC, Intel Xeon)."]}